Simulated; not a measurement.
{"material": "amorphous Zr₀.₈Ba₀.₂O₁.₈ on GaN", "family": "amorphous insulators on GaN and silicon carbide", "design": {"channel": "GaN", "host": "Zr", "guest": "Ba", "share": 0.2, "nitrogen": 0}, "what": "band alignment of amorphous Zr₀.₈Ba₀.₂O₁.₈ on GaN(0001)", "method": "The line-up is the mean of 10 stacks in r²SCAN, and the insulator's edges are the median of 6 vibrating cells in dielectric-dependent PBE0. All were quenched with the learned potential PET-MAD. The channel's edges are HSE06's, with spin–orbit coupling. The code is our DFT code, but for the channel's lattice and spin–orbit shift and the permittivity, which are VASP's. The interfaces are abrupt, with no interlayer. A stack has a gap if r²SCAN gives it over 0.3 eV at its one k-point. The others are averaged in, and the barriers are unsound if they are the majority. The optical permittivity is from r²SCAN in VASP.", "check_against_measurements": {"summary": "Barriers for holes were compared with 18 photoemission values from three groups, mostly of simple oxides on GaN. A change of insulator within one group's values was 0.63 eV off, against 1.03 eV for predicting no change, but among the metal oxides alone it was hardly better than predicting no change. Barriers for electrons failed the same check (1.6 eV off, no better than no change), and oxynitrides, the interface's own dipole and the other properties are unchecked.", "properties": {"barrier for holes": {"bar": "missed, with an error in a change of 0.63 eV, where 0.5 was allowed and predicting no change gives 1.03", "least_change_taken_as_resolved": "0.65 eV"}}, "failed": {"barrier for electrons": "an error in a change of 1.63 eV, against a bar of 0.50 and 1.60 for predicting no change"}}, "known_limit": "Against 12 measured cases on GaN and SiC, ten of this method's conduction edges were within about 0.8 eV, as often high as low. MgO's was about 3 eV too low, and that of an oxide of Al and Ti 1.5 eV too high. So a change in the barrier for electrons between insulators was no better than predicting none.", "caveats": ["By our own rule, a cell is partly crystallised if its cations' strongest Bragg peak is over half a perfect crystal's. Glassy ones have 0.15 to 0.4 of it, and some lie between.", "The hybrid's gaps of these glasses can miss those of real films by about 2 eV either way. Silica's is 9.9 eV against a measured 8.9 (Afanas'ev and Stesmans, 2000), and MgO's barriers on GaN are 2.3 eV for holes and 0.1 for electrons, against a measured 1.2 and 2.8 (Supardan and colleagues, 2019)."], "against_photoemission": "This very pair wasn't compared. In the check's ZrO₂ on GaN, the insulator's conduction edge over the channel's valence edge is 0.32 eV below one group's measured value, and the barrier for holes is 0.75 eV above one group's measured value. This design may miss by another amount.", "percent_of_stacks_with_a_gap": 100.0, "channel_gap_ev": 3.154, "values": {"electron_barrier_ev": 1.962, "hole_barrier_ev": 0.858, "insulator_gap_ev": 5.974, "density_g_cm3": 5.037, "optical_permittivity": 3.945}, "standard_errors_of_sampling": {"electron_barrier_ev": 0.114, "hole_barrier_ev": 0.111, "insulator_gap_ev": 0.079, "density_g_cm3": 0.044, "optical_permittivity": 0.046}, "partly_crystallised_but_counted_with_the_rest": {"stacks": "0 of 10", "cells_of_the_glass": "0 of 6"}, "definitions": "The barrier for holes is the channel's valence edge less the insulator's, and that for electrons is the insulator's conduction edge less the channel's. By our own rule, the glass's valence edge passes over one filled level for every 20 anions, which in oxides usually puts it 0.2 to 0.7 eV under the highest, and with nitrogen can put it further. Its conduction edge passes over up to as many empty levels that are spread over fewer than ten atoms.", "run_times": ["r²SCAN and HSE06 on the channel's crystal in our DFT code (4 atoms): 11 s on 16 vCPUs (Intel Xeon).", "melt, quench and vibrations of the glass with PET-MAD, 6 runs (98 atoms): 1,676 to 2,927 s each on 4 vCPUs (AMD EPYC).", "r²SCAN relaxation of the glass in our DFT code, 6 runs (98 atoms): 143 to 767 s each on 16 vCPUs (AMD EPYC, Intel Xeon).", "levels of the glass in our DFT code, once with HSE06 and twice with dielectric-dependent PBE0, 6 runs (98 atoms): 213 to 556 s each on 16 vCPUs (AMD EPYC, Intel Xeon).", "melt and quench of the insulator on the channel with PET-MAD, 10 runs (275 atoms): 570 to 2,862 s each on 16 vCPUs (AMD EPYC, Intel Xeon).", "r²SCAN relaxation of the stack in our DFT code, 10 runs (365 atoms): 287 to 977 s each on 16 vCPUs (AMD EPYC, Intel Xeon)."]}